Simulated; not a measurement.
{"formula": "Ba4PHS2", "space_group": "Imma", "property": "spin–orbit splittings at the band edges", "method": {"name": "r²SCAN with spin–orbit coupling", "program": "dft", "known_error": "In our tests on 11 semiconductors with no atom heavier than tellurium, r²SCAN's split-off energies were typically 5% under the measured ones (in Carrier and Wei, arXiv:cond-mat/0403409), while its gaps are usually too narrow, and its spin splittings have had only one test against measurement (Sakano et al., arXiv:1205.3005)."}, "notes": ["The bands, and so the gap, were made self-consistent with spin–orbit coupling, with no atom moved.", "The crystal has an inversion, which with time reversal keeps every level twofold, so no band's spins are split."], "caution": "The crystal's structure or ground state is in some doubt; see the notes after the results.", "structure": {"cell": {"a": 9.055, "b": 9.058, "c": 12.639}, "sites": [["Ba", "8h", 0, 0.0033, 0.2488], ["Ba", "8i", 0.2428, 0.25, 0.4977], ["P", "4c", 0.25, 0.25, 0.25], ["H", "4a", 0, 0, 0], ["S", "4b", 0, 0, 0.5], ["S", "4d", 0.25, 0.25, 0.75]], "relaxed_in": "r²SCAN+rVV10", "starting_structure": "a calculated one from the Alexandria database"}, "values": {"r²SCAN_gap_without_the_coupling_eV": 0.94, "r²SCAN_gap_with_the_coupling_eV": 0.93, "valence_top_at": "Γ", "conduction_bottom_at": "Γ", "valence_spin_splitting_meV": 0, "valence_spin_splitting_coefficient_α_eV_Å": 0, "conduction_spin_splitting_meV": 0, "conduction_spin_splitting_coefficient_α_eV_Å": 0}, "ground_state": {"method": "r²SCAN+rVV10", "program": "dft", "energy_above_hull_meV_per_atom": 70, "magnetic_order": "none"}, "notes_on_the_results": {"notes": ["Without the coupling, the conduction edge at Γ has three levels within 34 meV. With it, the second pair of levels there lies 27 meV higher than the first, and the third 35 meV higher. The closest fit to one threefold level has a split-off energy of 5.4 meV. That doesn't count as a value, since unrelated levels can fit so small an energy by chance.", "Without the coupling, the valence edge isn't a threefold level that lies clear of the other bands, so it gets no split-off energy.", "The remaining notes are on the crystal's structure and ground state.", "At its size, the gap in r²SCAN+rVV10 is typically 20 to 40% too narrow, by our tests, and can be under half the real one."]}, "run_times": {"this_property": ["r²SCAN single point, 2 runs (16 atoms): 13 s (16 k-points) and 27 s (72 k-points) on 4 vCPUs (Intel Xeon).", "r²SCAN single point with band energies (16 atoms, 48 k-points, bands at 51 k-points): 20 s on 16 vCPUs (Intel Xeon).", "r²SCAN single point with band energies (16 atoms, 48 k-points, bands at 4 k-points): 30 s on 4 vCPUs (Intel Xeon).", "r²SCAN+SOC single point with band energies (16 atoms, 3×3×3 k-mesh, with a search for the band edges over many further k-points): 20 s on 16 vCPUs (Intel Xeon).", "Together these used 15 vCPU-minutes."]}}